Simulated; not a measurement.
{"formula": "Sr2IrPdN", "space_group": "P4/mmm", "property": "Mössbauer parameters", "of": {"nucleus": "193Ir"}, "method": {"name": "r²SCAN", "program": "dft", "known_error": "These runs use's own PAW data, which differ from the ground state's."}, "notes": ["Spin–orbit coupling is left out, which can move the gradients at and beside Ir. In our tests it moved some heavy elements' by next to nothing, and Bi's in Bi₂Se₃ by over half."], "values": {"sites": {"Ir": {"isomer_shift_mm_per_s": 1.91, "quadrupole_splitting_mm_per_s": -9.74, "Vzz_1e21_V_per_m2": -63.1, "asymmetry": 0, "Vzz_axis": "along c (towards a neighbouring N)"}}}, "structure": {"cell": {"a": 5.401, "c": 3.729}, "sites": [["Sr", "2e", 0, 0.5, 0.5], ["Ir", "1a", 0, 0, 0], ["Pd", "1c", 0.5, 0.5, 0], ["N", "1b", 0, 0, 0.5]], "relaxed_in": "r²SCAN", "starting_structure": "a calculated one from the Alexandria database"}, "ground_state": {"method": "r²SCAN", "program": "dft", "energy_above_hull_meV_per_atom": 30, "magnetic_order": "none"}, "notes_on_the_results": {"notes": ["The parameters are for atoms at rest. Velocities are for the γ ray of 73 keV. The splitting has the sign of eQVzz, for the ground level's tabulated quadrupole moment Q of +751 mb (Stone, IAEA, INDC(NDS)-0833, 2021).", "By Löwdin's projections in the DFT code, Ir's d orbitals hold 7.73 electrons, and dxy + dx²−y² − (dxz + dyz)/2 − dz² is +0.95, with z along the axis of Vzz. These counts move charge from anions to cations, so they compare only between sites with like neighbours, and to about 0.03 electron. A positive imbalance makes Vzz more positive, but uneven p orbitals, which aren't counted, often outweigh it.", "The isomer shift is against Ir metal, from the density at the nucleus by a straight line that is fitted to the measured shifts of 7 sites. So few sites make the known error itself unsure, and five of them are complex ions, which we calculated in salts of our own choice."]}, "run_times": {"this_property": ["r²SCAN single point with electric field gradients (5 atoms, 3,564 k-points): 46 s on 4 vCPUs (Intel Xeon).", "r²SCAN single point with electric field gradients on a coarser k-mesh as a check (5 atoms, 1,764 k-points): 44 s on 4 vCPUs (Intel Xeon).", "r²SCAN single point (5 atoms, 784 k-points): 13 s on 4 vCPUs (AMD EPYC).", "Together these used 6.9 vCPU-minutes."]}}